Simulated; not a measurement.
{"formula": "CaIn2O4", "space_group": "Pnma", "property": "Seebeck coefficient against doping and temperature", "of": {"carriers": "electrons"}, "method": {"name": "Boltzmann equation at a constant relaxation time, on HSE06's bands with spin–orbit coupling, as our own script fitted them to its levels and r²SCAN's", "program": "The DFT code and BoltzTraP2 26.3.1", "known_error": "In our only tests with gaps over 1 eV in r²SCAN, on three oxides and TiCoSb, whose gaps reach 2.2 eV, it fell short of all 14 measured coefficients, typically by a third. Our checks add no k-points between the lines that a note describes, so a value can occasionally be off by several times what they show, above all where many bands cross near an edge, as in a supercell."}, "notes": ["Each mass is that of one parabolic band with as many electrons and the same conductivity or Seebeck coefficient.", "The values without an axis are for grains of all orientations side by side.", "While one sign of carrier conducts, the coefficient depends on how the relaxation time changes with energy, and not on its length. The second set of values has scattering in proportion to the density of states, which in doped crystals missed measurements by more, nearly always falling short, and sometimes had the wrong sign.", "The highest power factor is sought among the dopings of 10¹⁷ to 10²¹ per cm³ that give the coefficient the carriers' own sign, and leave the Fermi level within 0.5 eV of the gap.", "Doping only moves the Fermi level in the static crystal's bands, which is crude at 10²¹ per cm³. Phonon drag and polarons are left out, and whether the crystal can be so doped or so heated isn't calculated.", "The remaining notes are on the crystal's structure and ground state.", "The gap in r²SCAN is typically 20 to 30% too narrow, by our tests."], "caution": "Some of these results are doubtful; see the notes after them.", "structure": {"cell": {"a": 9.659, "b": 3.22, "c": 11.322}, "sites": [["Ca", "4c", 0.2446, 0.25, 0.1522], ["In", "4c", 0.0692, 0.25, 0.3867], ["In", "4c", 0.0837, 0.25, 0.8943], ["O", "4c", 0.0874, 0.25, 0.5747], ["O", "4c", 0.2935, 0.25, 0.8226], ["O", "4c", 0.3742, 0.25, 0.5267], ["O", "4c", 0.4738, 0.25, 0.2827]], "relaxed_in": "r²SCAN", "starting_structure": "a calculated one from the Open Quantum Materials Database"}, "values": {"net_doping_per_cm3": [1e+18, 1e+19, 1e+20, 1e+21], "seebeck_coefficient_microvolt_per_K": {"300 K": [-332, -150, -41, null], "600 K": [-422, -230, -79, null], "900 K": [-476, -281, -113, null]}, "seebeck_coefficient_with_scattering_by_density_of_states_microvolt_per_K": {"300 K": [-288, -113, -23, null], "600 K": [-374, -185, -49, null], "900 K": [-425, -232, -74, null]}, "seebeck_coefficient_by_axis_microvolt_per_K": {"a": {"300 K": [-332, -150, -41, null], "600 K": [-422, -230, -79, null], "900 K": [-475, -281, -112, null]}, "b": {"300 K": [-333, -150, -41, null], "600 K": [-422, -230, -79, null], "900 K": [-476, -281, -113, null]}, "c": {"300 K": [-332, -150, -41, null], "600 K": [-422, -230, -79, null], "900 K": [-476, -281, -113, null]}}, "conductivity_over_relaxation_time_1e18_per_ohm_m_s": {"300 K": [0.097, 0.96, 8.8, null], "600 K": [0.095, 0.94, 8.7, null], "900 K": [0.092, 0.91, 8.6, null]}, "conductivity_over_relaxation_time_by_axis_1e18_per_ohm_m_s": {"a": {"300 K": [0.098, 0.96, 8.8, null], "600 K": [0.095, 0.94, 8.7, null], "900 K": [0.092, 0.91, 8.5, null]}, "b": {"300 K": [0.1, 1.0, 9.3, null], "600 K": [0.099, 0.98, 9.1, null], "900 K": [0.096, 0.95, 9.0, null]}, "c": {"300 K": [0.093, 0.92, 8.4, null], "600 K": [0.09, 0.89, 8.3, null], "900 K": [0.087, 0.87, 8.2, null]}}, "fermi_level_above_the_conduction_band_bottom_eV": {"300 K": [-0.03, 0.05, 0.26, null], "600 K": [-0.12, 0.01, 0.25, null], "900 K": [-0.23, -0.04, 0.24, null]}, "conductivity_mass_in_electron_masses": {"300 K": [0.29, 0.29, 0.32, null], "600 K": [0.3, 0.3, 0.32, null], "900 K": [0.31, 0.31, 0.33, null]}, "seebeck_mass_in_electron_masses": {"300 K": [0.28, 0.28, 0.29, null], "600 K": [0.29, 0.29, 0.3, null], "900 K": [0.29, 0.29, 0.3, null]}, "highest_power_factor_over_relaxation_time_1e10_W_per_m_K2_s": {"300 K": 2.2, "600 K": 6.1, "900 K": 11}, "doping_at_that_power_factor_per_cm3": {"300 K": 1e+19, "600 K": 4e+19, "900 K": 7e+19}, "seebeck_coefficient_at_that_power_factor_microvolt_per_K": {"300 K": -130, "600 K": -132, "900 K": -134}, "gap_of_these_bands_eV": 3.53}, "ground_state": {"method": "r²SCAN", "program": "dft", "energy_above_hull_meV_per_atom": 0, "magnetic_order": "none"}, "notes_on_the_results": {"notes": ["The bands are r²SCAN's, corrected by a fit to HSE06's own levels at 38 k-points. Near the edges the fit misses a point that is left out of it by about 3 meV, on average.", "The bands have a gap of 3.53 eV, against a gap of 2.65 eV in r²SCAN with spin–orbit coupling.", "Within 0.3 eV of their bottom, the conduction bands have minima at Γ (one valley).", "The sums count the calculated bands' states within 1.2 eV of the band edges, with BoltzTraP2's limit on the Fermi function's argument (fd._FD_XMAX) set to 60. For the second set, our script finds the mean squared velocity at each energy in bins of 0.005 meV, on up to eight randomly shifted k-meshes.", "BoltzTraP2 interpolated the bands from 918 k-points that symmetry leaves distinct, and misses further points near the edges by about 1 meV. The crystal's lattice planes lie up to 11.3 Å apart, so each k-point near a band edge was put on a line of 16 across the zone, at right angles to those planes. As a check, the sums were repeated with lines of half as many, and with a Fourier series that is smoother from one line to the next, each time with other random shifts. That changes the given tables of Seebeck coefficients and conductivities by 2% or less, with a coefficient's size taken as at least 86 μV/K and at most 500.", "A null Seebeck coefficient at one doping is where the Fermi level would lie over 0.5 eV beyond the gap, which wasn't calculated."]}, "run_times": {"this_property": ["r²SCAN+SOC single point with band energies, 6 runs (28 atoms, 24 k-points): from 21 s (bands at 8 k-points) to 79 s (bands at 63 k-points) on 16 vCPUs, summing to 4.5 min.", "Gaussian-process model of a hybrid's correction to the bands, 3 runs: 2 to 3 s each on 4 vCPUs (AMD EPYC), summing to 7 s.", "HSE06+SOC single point with band energies, 5 runs (28 atoms, 12 k-points, bands at 6 k-points, light settings): 64 s to 1.9 min each on 32 vCPUs, summing to 6.9 min.", "r²SCAN+SOC single point with band energies, 11 runs (28 atoms, 24 k-points): from 83 s to 6.0 min (both of those: bands at 64 k-points) on 16 vCPUs (Intel Xeon), summing to 34 min.", "BoltzTraP2, band interpolation and Boltzmann transport, 3 runs (28 atoms, 24 bands): from 21 s (489 irreducible k-points) to 28 s (918 irreducible k-points) on 4 vCPUs (AMD EPYC), summing to 75 s.", "BoltzTraP2, band interpolation and search for valleys (28 atoms, 24 bands, 218 irreducible k-points): 3 s on 4 vCPUs (AMD EPYC).", "Together these used 14 vCPU-hours."]}}